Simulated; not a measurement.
{"formula": "Tm5Ge3C", "space_group": "P6_3/mcm", "property": "optical response and colour of a metal", "method": {"name": "r²SCAN", "program": "our DFT code", "known_error": "In our tests on 21 metals, its reflectance near 633 nm missed the measured one by 4 percentage points in the median, but by 19 to 28 in copper, TiN and AuAl₂, and in an earlier test by 38 in VN."}, "notes": ["The spectrum is that of independent particles, without local fields or spin–orbit coupling. The free electrons' damping isn't calculated, but taken as 0.1 eV. The transitions between bands are smeared by 0.1 eV, and their lifetimes, which would smooth peaks and dips, are left out.", "A reflectance is a flat surface's at normal incidence, and the colour is that of its mirror reflection in daylight. They and ε are means over polarisations. The film is free-standing and has that mean ε, and the sunlight is AM1.5G. The sphere is far smaller than the wavelength, and a value for a range is a mean over photon energy. The dip is the lowest clear local minimum from 390 to 750 nm, and its place is only rough.", "The 4f electrons of Tm are held in the core, so every transition from or to them is missing.", "The lowest plasmon is taken as the first energy at which ε₁ rises through zero with an ε₂ under 2, or under 5 if that zero is sharp. The strongest peak of energy loss can lie far higher. Over 8 eV ε₁ often grazes zero, so the plasmon can be many eV wide, and another zero could have counted. Its energy hasn't been tested against measurement.", "The remaining notes are on the crystal's structure and ground state.", "Tm is calculated as trivalent, with its 4f electrons held in the core, so their moment and levels are left out. Its PAW file is pslibrary's, regenerated with an added f projector that was set by agreement with VASP."], "structure": {"cell": {"a": 8.309, "c": 6.37}, "sites": [["Tm", "4d", "1/3", "2/3", 0], ["Tm", "6g", 0.2197, 0, 0.25], ["Ge", "6g", 0.5896, 0, 0.25], ["C", "2b", 0, 0, 0]], "relaxed_in": "r²SCAN", "starting_structure": "a calculated one from the Materials Project"}, "values": {"unscreened_plasma_energy_of_free_electrons_eV": 2.09, "least_unscreened_plasma_energy_over_polarisations_eV": 1.25, "polarisation_of_plasmon_and_onset": "along c", "lowest_plasmon_eV": 15.84, "interband_onset_eV": null, "reflectance_percent": {"450 nm": 47, "550 nm": 42, "633 nm": 40, "650 nm": 40}, "permittivity_at_633_nm": {"ε1": 6.5, "ε2": 12}, "dip_in_reflectance": {"wavelength_nm": 660, "reflectance_percent": 40}, "interband_ε2": {"0.5 eV": 22, "0.75 eV": 15, "1 eV": 20, "1.25 eV": 28, "1.5 eV": 20, "2 eV": 13, "3 eV": 11, "5 eV": 8.2}, "colour_CIELAB": {"L*": 71, "a*": -1, "b*": -4, "C*": 5}, "sunlight_absorbed_by_an_opaque_piece_percent": 53, "daylight_through_a_10_nm_film_percent": 30, "width_of_hyperbolic_range_eV": 0.0, "absorption_of_a_small_sphere_in_water_um2_per_um3": {"400 to 700 nm": 15, "700 to 1350 nm": 6.0}, "mean_interband_ε2_from_800_to_2500_nm": 21}, "ground_state": {"method": "r²SCAN", "program": "our DFT code", "energy_above_hull_meV_per_atom": 1, "magnetic_order_without_4f_moments": "none"}, "notes_on_the_results": {"notes": ["The free electrons' plasma energy is 2.09 eV (1.3 across c and 3.2 along c). The plasmon is given for light polarised along c, where the crystal conducts best. That polarisation's ε₁ first rises through zero at 0.79 eV, but with an ε₂ of 15 that is too damped to count as a plasmon. The lowest zero that is sharp, or has little loss, is the plasmon at 15.84 eV.", "Up to 8 eV, the mean ε₂ of the transitions between bands has local peaks of 28 at 1.2 eV and 17 at 2.5 eV. For light polarised along c, the ε₂ of the transitions between bands is already over 1 at 0.3 eV, the lowest energy that is looked at, so no onset is given. A clear window, in which it stays under 1 just above the plasmon, is looked for only where the plasmon lies under 5 eV.", "At 633 nm, depending on the polarisation, it reflects 39% across c and 42% along c, a contrast of 3 points.", "The absorption of a small sphere of it in water has no strong, clear peak between 0.5 and 5 eV, but rises to 47 μm² per μm³ by 5 eV. The sphere's plasmon needs ε₁ near −3.5 and a small ε₂.", "From 4.60 eV to 5.66 eV, ε₁ is negative for one polarisation and positive for another, and that is the widest of several such stretches. But to count as hyperbolic it has to be larger in size than ε₂ in both, and no such range is 0.05 eV wide. Within that stretch it comes nearest at 5.45 eV, where ε is 1.4 + 10i across c and −1.2 + 8.2i along c."]}, "run_times": {"this_property": ["Our DFT code, r²SCAN single point with independent-particle optics (18 atoms, 189 k-points, 158 empty bands): 82 min on 4 vCPUs (AMD EPYC)."]}}